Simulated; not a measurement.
{"formula": "AuGa5Te8", "space_group": "C2", "property": "Seebeck coefficient against doping and temperature", "of": {"carriers": "holes"}, "method": {"name": "Boltzmann equation at a constant relaxation time, on HSE06's bands with spin–orbit coupling, as our own script fitted them to its levels and r²SCAN's", "program": "The DFT code and BoltzTraP2 26.3.1", "known_error": "In our tests on five undoped semimetals at 300 K, it had the wrong sign in two, and missed the measured coefficients by 8 to 79 μV/K, while it gave another, Fe₂VAl, a false gap of about 1 eV. In later tests with the DFT code on ScAs and WSi₂, whose bands overlap by over 1 eV, it had the right signs, and missed their small coefficients by up to 7 μV/K. In our tests on 16 doped crystals with gaps under 1 eV in r²SCAN, it missed 66 measured coefficients by 20 μV/K in the median, and nine in ten by under 70. Our checks add no k-points between the lines that a note describes, so a value can occasionally be off by several times what they show, above all where many bands cross near an edge, as in a supercell."}, "notes": ["The undoped values hang on the gap, and the coefficient above all on the assumption that electrons and holes have the same relaxation time. At 300 K they hold only for a perfect crystal, since a real one's defects can outnumber so few carriers.", "Each mass is that of one parabolic band with as many holes and the same conductivity or Seebeck coefficient. Those are of the holes alone, and count the undoped crystal's own among them.", "The values without an axis are for grains of all orientations side by side. In so low a symmetry the axes are the conductivity's principal ones, which are found anew at each doping and temperature.", "While one sign of carrier conducts, the coefficient depends on how the relaxation time changes with energy, and not on its length. The second set of values has scattering in proportion to the density of states, which in doped crystals missed measurements by more, nearly always falling short, and sometimes had the wrong sign.", "Doping only moves the Fermi level in the static crystal's bands, which is crude at 10²¹ per cm³. Phonon drag and polarons are left out, and whether the crystal can be so doped or so heated isn't calculated.", "The remaining notes are on the crystal's structure and ground state.", "The ground state's two gaps alone don't show whether spin–orbit coupling has inverted the bands.", "Without spin–orbit coupling, a narrow gap in r²SCAN+rVV10 of a compound of Sb, Te, Hg or Tl can be too wide as well as too narrow.", "With spin–orbit coupling a gap in r²SCAN+rVV10 is usually too narrow, unless the bands are inverted, so it needn't be nearer the real one than the gap without."], "caution": "Some of these results are doubtful; see the notes after them.", "values": {"net_doping_per_cm3": [1e+18, 1e+19, 1e+20, 1e+21], "seebeck_coefficient_microvolt_per_K": {"300 K": [370, 202, 106, 30], "600 K": [439, 342, 185, 56], "900 K": [-64, 335, 235, 77]}, "seebeck_coefficient_with_scattering_by_density_of_states_microvolt_per_K": {"300 K": [269, 96, 32, 11], "600 K": [182, 208, 80, 21], "900 K": [-236, 90, 126, 30]}, "seebeck_coefficient_by_axis_microvolt_per_K": {"best conducting": {"300 K": [352, 184, 112, 25], "600 K": [459, 342, 189, 49], "900 K": [-117, 357, 235, 70]}, "second": {"300 K": [377, 210, 96, 38], "600 K": [408, 334, 176, 63], "900 K": [-3, 303, 233, 83]}, "third": {"300 K": [394, 221, 107, 31], "600 K": [446, 352, 186, 57], "900 K": [-67, 338, 237, 80]}}, "conductivity_over_relaxation_time_1e18_per_ohm_m_s": {"300 K": [0.07, 0.62, 4.8, 36], "600 K": [0.058, 0.5, 4.5, 34], "900 K": [0.28, 0.49, 4.1, 31]}, "conductivity_over_relaxation_time_by_axis_1e18_per_ohm_m_s": {"best conducting": {"300 K": [0.098, 0.82, 5.8, 46], "600 K": [0.071, 0.63, 5.7, 42], "900 K": [0.31, 0.6, 5.2, 38]}, "second": {"300 K": [0.063, 0.57, 4.3, 32], "600 K": [0.054, 0.46, 3.9, 30], "900 K": [0.28, 0.45, 3.6, 27]}, "third": {"300 K": [0.05, 0.48, 4.2, 31], "600 K": [0.047, 0.42, 3.9, 29], "900 K": [0.24, 0.42, 3.5, 27]}}, "undoped_seebeck_coefficient_microvolt_per_K": {"300 K": -311, "600 K": -205, "900 K": -155}, "undoped_seebeck_coefficient_with_scattering_by_density_of_states_microvolt_per_K": {"300 K": -579, "600 K": -349, "900 K": -255}, "undoped_seebeck_coefficient_by_axis_microvolt_per_K": {"best conducting": {"300 K": -332, "600 K": -264, "900 K": -209}, "second": {"300 K": -232, "600 K": -121, "900 K": -90}, "third": {"300 K": -371, "600 K": -216, "900 K": -158}}, "undoped_conductivity_over_relaxation_time_1e18_per_ohm_m_s": {"300 K": 0.00014, "600 K": 0.034, "900 K": 0.3}, "undoped_conductivity_over_relaxation_time_by_axis_1e18_per_ohm_m_s": {"best conducting": {"300 K": 0.00017, "600 K": 0.04, "900 K": 0.35}, "second": {"300 K": 0.00013, "600 K": 0.032, "900 K": 0.29}, "third": {"300 K": 0.00011, "600 K": 0.028, "900 K": 0.26}}, "undoped_carriers_of_each_sign_per_cm3": {"300 K": 600000000000000.0, "600 K": 1.8e+17, "900 K": 1.9e+18}, "fermi_level_below_the_valence_band_top_eV": {"300 K": [-0.04, 0.03, 0.14, 0.37], "600 K": [-0.16, -0.04, 0.1, 0.37], "900 K": [-0.25, -0.14, 0.05, 0.35]}, "conductivity_mass_in_electron_masses": {"300 K": [0.4, 0.45, 0.59, 0.78], "600 K": [0.55, 0.56, 0.63, 0.83], "900 K": [0.64, 0.65, 0.69, 0.91]}, "seebeck_mass_in_electron_masses": {"300 K": [0.38, 0.45, 0.83, 1.0], "600 K": [0.69, 0.72, 0.9, 0.94], "900 K": [0.86, 0.87, 0.93, 0.88]}, "highest_power_factor_over_relaxation_time_1e10_W_per_m_K2_s": {"300 K": 6.4, "600 K": 18, "900 K": 28}, "doping_at_that_power_factor_per_cm3": {"300 K": 3e+20, "600 K": 3e+20, "900 K": 3e+20}, "seebeck_coefficient_at_that_power_factor_microvolt_per_K": {"300 K": 73, "600 K": 123, "900 K": 152}, "with_a_coefficient_of_at_least_100_microvolt_per_K": {"highest_power_factor_over_relaxation_time_1e10_W_per_m_K2_s": {"300 K": 5.6}, "doping_at_that_power_factor_per_cm3": {"300 K": 1e+20}, "seebeck_coefficient_at_that_power_factor_microvolt_per_K": {"300 K": 101}}, "gap_of_these_bands_eV": 0.44}, "structure": {"cell": {"a": 8.474, "b": 11.872, "c": 8.479, "beta": 90.29}, "sites": [["Au", "2a", 0, 0, 0], ["Ga", "2a", 0, 0.4861, 0], ["Ga", "2b", 0, 0.0105, 0.5], ["Ga", "2b", 0, 0.4974, 0.5], ["Ga", "4c", 0.2351, 0.2481, 0.2494], ["Te", "4c", 0.0079, 0.6304, 0.2475], ["Te", "4c", 0.0274, 0.1363, 0.7466], ["Te", "4c", 0.2448, 0.868, 0.4825], ["Te", "4c", 0.2492, 0.3596, 0.9846]], "relaxed_in": "r²SCAN+rVV10", "starting_structure": "a guess, made by putting other elements into another crystal's structure, and relaxing or resizing it with learned potentials"}, "ground_state": {"method": "r²SCAN+rVV10", "program": "dft", "energy_above_hull_meV_per_atom": 4, "magnetic_order": "none"}, "notes_on_the_results": {"notes": ["The bands are r²SCAN's, corrected by a fit to HSE06's own levels at 35 k-points. Near the edges the fit misses a point that is left out of it by about 2 meV, on average.", "The bands have a gap of 0.44 eV, against a gap of 0.11 eV in r²SCAN with spin–orbit coupling. HSE06 was made self-consistent on a thin k-mesh, which can widen a narrow gap by about 0.05 eV.", "Within 0.3 eV of their top, the valence bands have maxima at Γ (one valley) and at Γ (one valley, 0.15 eV lower).", "The sums count the calculated bands' states within 1.2 eV of the band edges, with BoltzTraP2's limit on the Fermi function's argument (fd._FD_XMAX) set to 60. For the second set, our script finds the mean squared velocity at each energy in bins of 0.005 meV, on up to eight randomly shifted k-meshes.", "BoltzTraP2 interpolated the bands from 992 k-points that symmetry leaves distinct, and misses further points near the edges by about 1 meV. The crystal's lattice planes lie up to 8.5 Å apart, so each k-point near a band edge was put on a line of 20 across the zone, at right angles to those planes. As a check, the sums were repeated with lines of half as many, and with a Fourier series that is smoother from one line to the next, each time with other random shifts. That changes the given tables of Seebeck coefficients and conductivities by 3% or less, with a coefficient's size taken as at least 86 μV/K and at most 500.", "The undoped crystal's own electrons and holes change the coefficient by 10 μV/K or more up to 10¹⁸ per cm³ at 600 K and up to 10¹⁹ at 900 K, and the second set's often at heavier doping and lower temperature too. Those values, of which some even have their sign reversed, hang on the gap, and on giving electrons and holes the same relaxation time.", "The highest power factor is sought among the dopings of 10¹⁷ to 10²¹ per cm³ that give the coefficient the carriers' own sign, and leave the Fermi level within 0.5 eV of the gap. At 300 K its coefficient is under 100 μV/K in size, so the carriers' own conduction of heat would leave a poor thermoelectric."]}, "run_times": {"this_property": ["r²SCAN single point (14 atoms, 24 k-points): 19 s on 4 vCPUs (AMD EPYC).", "r²SCAN single point (14 atoms, 5×5×5 k-mesh): 19 s on 16 vCPUs (AMD EPYC).", "r²SCAN single point with band energies, 2 runs (14 atoms, 63 k-points): 21 s (bands at 13 k-points) and 44 s (bands at 113 k-points) on 16 vCPUs (AMD EPYC).", "r²SCAN single point with band energies (14 atoms, 63 k-points, bands at 5 k-points): 42 s on 4 vCPUs (AMD EPYC).", "r²SCAN+SOC single point with band energies, 8 runs (14 atoms, 48 k-points): from 37 s (bands at 39 k-points) to 2.1 min (bands at 43 k-points) on 16 vCPUs, summing to 9.6 min.", "Gaussian-process model of a hybrid's correction to the bands, 3 runs: 1 s each on 4 vCPUs (Intel Xeon), summing to 3 s.", "HSE06+SOC single point with band energies, 3 runs (14 atoms, 8 k-points, light settings): from 2.2 min (bands at 9 k-points) to 4.7 min (bands at 12 k-points) on 32 vCPUs, summing to 11 min.", "r²SCAN+SOC single point with band energies, 11 runs (14 atoms, 48 k-points): from 94 s (bands at 71 k-points) to 7.0 min (bands at 72 k-points) on 16 vCPUs (Intel Xeon), summing to 45 min.", "BoltzTraP2, band interpolation and Boltzmann transport, 3 runs (14 atoms, 16 bands): from 45 s to 2.0 min (both of those: 992 irreducible k-points) on 4 vCPUs (AMD EPYC), summing to 4.2 min.", "BoltzTraP2, band interpolation and search for valleys (14 atoms, 16 bands, 212 irreducible k-points): 23 s on 4 vCPUs (AMD EPYC).", "Together these used 21 vCPU-hours."]}}